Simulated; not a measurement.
{"formula": "Hf4MnRu3", "space_group": "P4/mmm", "property": "optical response and colour of a metal", "method": {"name": "r²SCAN", "program": "dft", "known_error": "In our tests on 21 metals, its reflectance near 633 nm missed the measured one by 4 percentage points in the median, but by 19 to 28 in copper, TiN and AuAl₂, and in an earlier test by 38 in VN."}, "notes": ["The spectrum is that of independent particles, without local fields or spin–orbit coupling. The free electrons' damping isn't calculated, but taken as 0.1 eV. The transitions between bands are smeared by 0.1 eV, and their lifetimes, which would smooth peaks and dips, are left out.", "A reflectance is a flat surface's at normal incidence, and the colour is that of its mirror reflection in daylight. They and ε are means over polarisations. The film is free-standing and has that mean ε, and the sunlight is AM1.5G. The sphere is far smaller than the wavelength, and a value for a range is a mean over photon energy.", "These are the figures of the magnetic order that is given, and can change much with that order. The plasma energy and colour can be far off if the moments are false.", "The lowest plasmon is taken as the first energy at which ε₁ rises through zero with an ε₂ under 2, or under 5 if that zero is sharp. The strongest peak of energy loss can lie far higher. Over 8 eV ε₁ often grazes zero, so the plasmon can be many eV wide, and another zero could have counted. Its energy hasn't been tested against measurement."], "caution": "The crystal's structure or ground state is in some doubt; see the notes after the results.", "values": {"unscreened_plasma_energy_of_free_electrons_eV": 4.58, "least_unscreened_plasma_energy_over_polarisations_eV": 4.21, "polarisation_of_plasmon_and_onset": "across c", "lowest_plasmon_eV": 13.06, "interband_onset_eV": null, "reflectance_percent": {"450 nm": 51, "550 nm": 52, "633 nm": 51, "650 nm": 52}, "permittivity_at_633_nm": {"ε1": 12, "ε2": 23}, "interband_ε2": {"0.5 eV": 15, "0.75 eV": 10, "1 eV": 12, "1.25 eV": 18, "1.5 eV": 21, "2 eV": 23, "3 eV": 20, "5 eV": 14}, "colour_CIELAB": {"L*": 77, "a*": 0, "b*": 0, "C*": 0}, "sunlight_absorbed_by_an_opaque_piece_percent": 48, "daylight_through_a_10_nm_film_percent": 19, "width_of_hyperbolic_range_eV": 0.0, "absorption_of_a_small_sphere_in_water_um2_per_um3": {"400 to 700 nm": 9.5, "700 to 1350 nm": 4.3}, "mean_interband_ε2_from_800_to_2500_nm": 15}, "structure": {"cell": {"a": 3.206, "c": 12.873}, "sites": [["Hf", "2g", 0, 0, 0.1198], ["Hf", "2g", 0, 0, 0.3731], ["Mn", "1c", 0.5, 0.5, 0], ["Ru", "1d", 0.5, 0.5, 0.5], ["Ru", "2h", 0.5, 0.5, 0.2498]], "relaxed_in": "r²SCAN", "starting_structure": "a guess, made by putting other elements into a known structure and scaling its cell"}, "ground_state": {"method": "r²SCAN", "program": "dft", "energy_above_hull_meV_per_atom": 37, "magnetic_order": "ferromagnetic", "kind_of_order_is_decided_in_this_method": false}, "notes_on_the_results": {"notes": ["The free electrons' plasma energy is 4.58 eV (4.8 across c and 4.2 along c). The plasmon is given for light polarised across c, where the crystal conducts best. That polarisation's ε₁ first rises through zero at 0.91 eV, but with an ε₂ of 14 that is too damped to count as a plasmon. The lowest zero that is sharp, or has little loss, is the plasmon at 13.06 eV.", "Up to 8 eV, the mean ε₂ of the transitions between bands has a local peak of 23 at 2.3 eV. For light polarised across c, the ε₂ of the transitions between bands is already over 1 at 0.3 eV, the lowest energy that is looked at, so no onset is given. A clear window, in which it stays under 1 just above the plasmon, is looked for only where the plasmon lies under 5 eV.", "Between 0.5 and 5 eV, a small sphere of it in water absorbs with its most prominent peak at 0.88 eV, where its cross-section for each volume is 6.0 μm² per μm³ and ε is −1.9 + 14i for the polarisation that absorbs most. By 5 eV that cross-section has risen further, to 38. The sphere's plasmon needs ε₁ near −3.5 and a small ε₂.", "From 0.77 eV to 0.90 eV, ε₁ is negative for one polarisation and positive for another. But to count as hyperbolic it has to be larger in size than ε₂ in both, and no such range is 0.05 eV wide. Within that stretch it comes nearest at 0.85 eV, where ε is −4.5 + 14i across c and 4.3 + 15i along c.", "The remaining notes are on the crystal's structure and ground state.", "The magnetic order is undecided, since the lowest states are too close to rank with confidence. DFT often gives a metal weak moments that the real one lacks, so this one's may not be real."]}, "run_times": {"this_property": ["r²SCAN single point with independent-particle optics (8 atoms, 676 k-points, 338-point k-mesh for the optics, 165 bands, k·p interpolation between the k-points, spin-polarised): 8.7 min on 4 vCPUs (Intel Xeon)."]}}